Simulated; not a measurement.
{"formula": "Ir2MoSi", "space_group": "P4/mmm", "property": "magnetic ground state among collinear orders", "method": {"name": "r²SCAN", "program": "dft", "known_error": "On metals with no moment on V to Ni or in an f shell in our tests, it told rightly whether a magnet has a net moment or is an antiferromagnet in 4 of 7, gave moments to 7 of 18 that have no magnetic order, and made weak magnets' moments several times too large. Its competing phases and elements may have used any of our builds. Put on one zero, their energies agreed within 0.13 meV per atom in nine of ten, but about one magnetic run in fifty ended in another state."}, "notes": ["The moments are spins alone, and a site's is that within a sphere whose radius is about 0.4 of its atom's shortest bond.", "The values with spin–orbit coupling rest on a further run, with no atom moved and the spins started along c. All the others leave it out."], "caution": "Some of these results are doubtful; see the notes after them.", "structure": {"cell": {"a": 2.811, "c": 7.011}, "sites": [["Ir", "2g", 0, 0, 0.2894], ["Mo", "1c", 0.5, 0.5, 0], ["Si", "1d", 0.5, 0.5, 0.5]], "relaxed_in": "r²SCAN", "starting_structure": "a calculated one from the Alexandria database"}, "values": {"magnetic_order": "antiferromagnetic", "kind_of_order_is_decided_in_this_method": true, "net_moment_μB_per_formula_unit": 0.0, "site_moments_μB": {"Mo": [0.75, -0.75]}, "with_spin_orbit": {"sizes_of_spin_moments_μB": {"Mo": 0.72}}, "without_it_on_the_same_k_points": {"sizes_of_spin_moments_μB": {"Mo": 0.72}}, "list_of_orders": [{"order": "the ground state's order (spins opposed in all of the Mo–Mo pairs at 2.80 Å and none at 7.03 Å)", "energy_meV_per_magnetic_atom": -40}, {"order": "spins opposed in all of the Mo–Mo pairs at 2.80 Å and half at 7.03 Å", "energy_meV_per_magnetic_atom": -33}, {"order": "spins opposed in all of the Mo–Mo pairs at 2.80 Å and all at 7.03 Å", "energy_meV_per_magnetic_atom": -33}, {"order": "no moments", "energy_meV_per_magnetic_atom": 0}]}, "ground_state": {"method": "r²SCAN", "program": "dft", "energy_above_hull_meV_per_atom": 75}, "notes_on_the_results": {"notes": ["By their coarse meshes of k-points, the list's energies can be several meV off.", "Spins are opposed in all of the Mo–Mo pairs at 2.81 Å and in none at 3.98 Å. The spins form alternating (110) layers, 2.0 Å apart. Only some starts reach its moments, and DFT often gives such a metal moments that the real one lacks, so this one's may not be real.", "This is the lowest state found from ten collinear starts. The list's distances and energies, per Mo, are from rougher runs with fewer k-points, on the structure relaxed from parallel spins. With the two compared states relaxed and with the full k-points, this state lies 36 meV per Mo below the state without moments."]}}